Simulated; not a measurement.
{"formula": "Na2Ca3Si3O10", "space_group": "C2/c", "property": "elastic stiffness", "method": {"name": "r²SCAN, from the stresses under strains of about 1% with the atoms relaxed, at 0 K", "program": "dft", "known_error": "In our tests of r²SCAN on semiconductors and insulators without moments, the bulk modulus was typically 6% from the measured one (167 crystals), and the shear modulus 4%, mostly too high (57)."}, "notes": ["The constants are the independent ones, in Voigt's notation, with x along a and y in the plane of a and b.", "The first three moduli are a polycrystal's, as Hill's means of Reuss's and Voigt's bounds, and they give the sound speeds and the Debye temperature. The hydrostatic bulk modulus is a single crystal's, in the limit of zero pressure. The minimum conductivity is Cahill's estimate of what vibrations alone would carry in the same solid fully disordered, at high temperature, and isn't the crystal's.", "An elastically stable crystal can still have unstable vibrations.", "The remaining notes are on the crystal's structure and ground state.", "The gap in r²SCAN is typically 20 to 30% too narrow, by our tests."], "values": {"bulk_modulus_GPa": 80.5, "shear_modulus_GPa": 44.4, "young_modulus_GPa": 113, "poisson_ratio": 0.27, "elastically_stable": true, "elastic_constants_GPa": {"C11": 123, "C12": 53.8, "C13": 65.4, "C22": 148, "C23": 57.3, "C33": 143, "C44": 52.4, "C55": 53.5, "C66": 54.1, "C15": 37.6, "C25": 1.3, "C35": 16.1, "C46": 8.6}, "density_g_per_cm3": 2.89, "hydrostatic_bulk_modulus_GPa": 75.8, "bulk_modulus_bounds_GPa": [75.8, 85.2], "shear_modulus_bounds_GPa": [41.0, 47.8], "universal_anisotropy_index": 0.96, "bulk_over_shear_modulus": 1.81, "young_moduli_along_x_y_z_GPa": [67.6, 112, 102], "linear_compressibilities_along_x_y_z_per_TPa": [6.87, 3.04, 3.29], "longitudinal_sound_speed_km_per_s": 6.96, "transverse_sound_speed_km_per_s": 3.92, "mean_sound_speed_km_per_s": 4.36, "debye_temperature_K": 551, "minimum_lattice_thermal_conductivity_W_per_m_K": 1.5}, "structure": {"cell": {"a": 16.286, "b": 5.134, "c": 11.315, "beta": 93.16}, "sites": [["Na", "8f", 0.0441, 0.232, 0.9656], ["Ca", "4c", 0.25, 0.25, 0], ["Ca", "8f", 0.1519, 0.2363, 0.7074], ["Si", "4e", 0, 0.2042, 0.25], ["Si", "8f", 0.1512, 0.312, 0.3964], ["O", "8f", 0.043, 0.0366, 0.1507], ["O", "8f", 0.0677, 0.4146, 0.314], ["O", "8f", 0.1413, 0.4392, 0.5261], ["O", "8f", 0.1554, -0.0004, 0.3909], ["O", "8f", 0.227, 0.4635, 0.3375]], "relaxed_in": "r²SCAN", "starting_structure": "a measured one from the Crystallography Open Database"}, "ground_state": {"method": "r²SCAN", "program": "dft", "energy_above_hull_meV_per_atom": 0, "magnetic_order": "none"}, "run_times": {"this_property": ["r²SCAN relaxation in a fixed cell for the elastic constants, 9 runs (36 atoms, 48 k-points): from 14 s (2 steps) to 39 s (6 steps) on 16 vCPUs (AMD EPYC), summing to 5.0 min."]}}